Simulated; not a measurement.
{"formula": "Ni2P", "space_group": "P-62m", "property": "relaxed structure and formation energy", "method": {"name": "r²SCAN", "program": "dft", "known_error": "On compounds other than oxides and halides in our tests, it missed measured formation enthalpies by 0.06 eV per atom and volumes by 1.6% on average. Its competing phases and elements may have used any of our builds. Put on one zero, their energies agreed within 0.13 meV per atom in nine of ten, but about one magnetic run in fifty ended in another state."}, "notes": ["A learned potential took the relaxation's first steps, and DFT finished it. No distortion of lower symmetry was looked for, except any that an order of spins or orbitals brings, so the crystal may be unstable against one.", "The hull is built from a list of measured and predicted phases of these elements, in the same method. Most of those were relaxed by a learned potential and then loosely by DFT, which in a few left the potential's cell as it was.", "In our tests the cohesive energies of 22 transition metals missed by 0.4 eV per atom on average, and a compound carries its elements' errors in proportion.", "The states at the Fermi level are averaged over about 0.1 eV.", "A label such as Ni1 counts that element's sites, in the structure's order.", "The formation energy is relative to ferromagnetic fcc Ni and black P (measured enthalpies usually start from red P or else from white P, which lies higher).", "A real form can lie above another if it is made at high pressure or temperature. DFT can also misrank two forms, as r²SCAN puts rutile above anatase, and hcp Co above bcc."], "structure": {"cell": {"a": 5.809, "c": 3.353}, "sites": [["Ni", "3f", 0.4009, 0, 0], ["Ni", "3g", 0.7412, 0, 0.5], ["P", "1a", 0, 0, 0], ["P", "2d", "1/3", "2/3", 0.5]], "relaxed_in": "r²SCAN", "before_relaxation": {"source": "a measured one from the Crystallography Open Database", "space_group": "P-62m", "cell": {"a": 5.859, "c": 3.382}, "sites": [["Ni", "3f", 0.4043, 0, 0], ["Ni", "3g", 0.7425, 0, 0.5], ["P", "1a", 0, 0, 0], ["P", "2d", "1/3", "2/3", 0.5]]}}, "values": {"formation_energy_eV_per_atom": -0.491, "energy_above_hull_meV_per_atom": 33, "cohesive_energy_eV_per_atom": 4.72, "band_gap_eV": 0.0, "states_at_fermi_level_per_eV_per_atom": 0.64, "unenhanced_sommerfeld_coefficient_mJ_per_K2_per_mol_of_atoms": 1.51, "density_g_per_cm3": 7.54, "volume_Å3_per_atom": 10.89, "magnetic_order": "none", "dimensions_of_bonding": 3, "is_polar": false, "nearest_neighbours_Å": {"Ni–P": 2.19}, "neighbours": {"Ni1": "5 P (1 at 2.33 and 4 at 2.44 Å) and 6 Ni (2 at 2.59 and 4 at 2.64 Å)", "Ni2": "4 P (2 at 2.19 and 2 at 2.25 Å) and 8 Ni (2 at 2.59, 2 at 2.60 and 4 at 2.64 Å) [NiP₄ tetrahedron, angles 96 to 115°]", "P1": "9 Ni (6 at 2.25 and 3 at 2.33 Å) [PNi₉ tricapped trigonal prism]", "P2": "9 Ni (3 at 2.19 and 6 at 2.44 Å) [PNi₉ tricapped trigonal prism]"}, "lowest_mixture_of_other_formulas": [{"formula": "Ni12P5", "space_group": "I4/m", "share_of_atoms": 0.691, "formation_energy_eV_per_atom": -0.485, "structure_is_from": "the Materials Project"}, {"formula": "Ni11P8", "space_group": "C2/c", "share_of_atoms": 0.309, "formation_energy_eV_per_atom": -0.505, "structure_is_by_analogy": true}], "energy_above_that_mixture_meV_per_atom": 0}, "measured": ["Measured at an unlisted temperature: a = 5.859 Å and c = 3.382 Å (Arkiv foer Kemi 23, 335, 1965; COD 1537576). The relaxed volume is 2.5% smaller. In the measured cell, the relaxed fractional coordinates put every atom within 0.02 Å of its measured place.", "Measurements find no magnetic order, down to 2 K, by SQUID magnetometry (Zeppenfeld and Jeitschko, Journal of Physics and Chemistry of Solids, 1993).", "Measured: band gap 0 eV (metallic, no gap).", "Measured: density 7.33 g/cm³ (hexagonal).", "Measured: density 7.33 g/cm³ (hexagonal, theoretical density).", "Measured: density 7.2 g/cm³ (pycnometry).", "Measured: formation enthalpy -44 kcal/mol, or -0.636 eV/atom (298 K).", "Measured: formation enthalpy -44 kcal/mol (298 K).", "Measured: volume 11.17 Å³/atom (diffraction)."], "notes_on_the_results": {"notes": ["Through its 5 P, Ni1 shares edges with 12 Ni, and corners with 16 Ni (Ni–P–Ni 120 to 137°). Through its 4 P, Ni2 shares edges with 8 Ni, and corners with 16 Ni (Ni–P–Ni 96 to 141°).", "The crystal lies 33 meV per atom above another structure of this formula, one from Alexandria in space group Fm-3m. That structure has a formation energy of −0.524 eV per atom and 11.8 Å³ per atom, and is listed with 3 atoms in its primitive cell. On its own mesh of k-points, that structure's gap is zero in r²SCAN.", "The relaxed crystal is itself among the listed phases, one from the Materials Project, and the Materials Project or the COD lists a sample in its space group.", "No lower state came from starting with parallel or opposed spins."]}, "run_times": {"relaxation_and_ground_state": ["r²SCAN single point, 10 runs (9 atoms): from 6 s (396 k-points, light settings) to 27 s (396 k-points, spin-polarised, light settings) on 4 vCPUs, summing to 2.5 min.", "r²SCAN single point, 2 runs (18 atoms, spin-polarised, light settings): 10 s (198 k-points) and 26 s (6×6×6 k-mesh) on 16 vCPUs.", "r²SCAN relaxation (9 atoms, 539 k-points, 6 steps): 27 s on 4 vCPUs (Intel Xeon Platinum 8259CL).", "r²SCAN single point with band energies (9 atoms, 588 k-points, bands at 209 k-points): 15 s on 4 vCPUs (AMD EPYC 9R45).", "Together these used 22 vCPU-minutes."]}}